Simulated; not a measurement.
{"formula": "SrMgPd", "space_group": "P4/nmm", "property": "electric field gradients and quadrupole couplings", "method": {"name": "r²SCAN", "program": "our DFT code", "known_error": "In our tests on 74 crystals, 83 quadrupole couplings of various elements lay typically 10% from the measured ones, and within 25% four times in five, though small ones can be far off."}, "notes": ["The gradients are for atoms at rest. Vzz is the tensor's principal value of largest size. A coupling is the size of eQVzz/h, for the isotope's tabulated quadrupole moment Q (Stone, IAEA, INDC(NDS)-0833, 2021).", "The gradient at Pd is what is left of large parts that cancel. In our repeats of gradients over 0.3 × 10²¹ V/m² that passed our other checks, our DFT code's and VASP's sizes differed by over a quarter at 3 of 36 sites of Pd and 12 of 55 of Pt."], "caution": "Some of these results are doubtful; see the notes after them.", "structure": {"origin_choice": 2, "cell": {"a": 4.395, "c": 7.951}, "sites": [["Sr", "2c", 0.25, 0.25, 0.3437], ["Mg", "2a", 0.75, 0.25, 0], ["Pd", "2c", 0.25, 0.25, 0.7925]], "relaxed_in": "r²SCAN", "starting_structure": "a calculated one from the Alexandria database"}, "values": {"sites": {"Sr": {"Vzz_1e21_V_per_m2": 1.46, "asymmetry": 0.0, "isotope": "87Sr", "quadrupole_coupling_size_MHz": 10.8, "highest_NQR_line_MHz": 1.79}, "Mg": {"Vzz_1e21_V_per_m2": 0.2, "asymmetry": 0.0, "Vzz_axis": "along c", "isotope": "25Mg", "quadrupole_coupling_size_MHz": 0.953, "highest_NQR_line_MHz": 0.286}, "Pd": {"Vzz_1e21_V_per_m2": -3.37, "asymmetry": 0.0, "isotope": "105Pd", "quadrupole_coupling_size_MHz": 53.8, "highest_NQR_line_MHz": 16.1}}}, "ground_state": {"method": "r²SCAN", "program": "our DFT code", "energy_above_hull_meV_per_atom": 8, "magnetic_order": "none"}, "notes_on_the_results": {"notes": ["At Sr and Pd, a coarser mesh of k-points may change the gradient by up to a quarter, or by 0.04 × 10²¹ V/m² where it is small.", "The remaining notes are on the crystal's structure and ground state.", "The crystal lies 8 meV per atom above another structure of this formula, one built by analogy with a form of SrMgPt, in space group Pnma."]}, "run_times": {"this_property": ["Our DFT code, r²SCAN single point with electric field gradients (6 atoms, 2,700 k-points): 13 s on 16 vCPUs (Intel Xeon).", "Our DFT code, r²SCAN single point with electric field gradients (6 atoms, 1,210 k-points): 22 s on 4 vCPUs (Intel Xeon).", "Together these used 4.9 vCPU-minutes."]}}